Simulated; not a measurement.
{"formula": "Tl2HgO2", "space_group": "P2_1/c", "property": "electric field gradients and quadrupole couplings", "method": {"name": "r²SCAN+rVV10", "program": "dft", "known_error": "These runs use's own PAW data, which differ from the ground state's."}, "notes": ["The gradients are for atoms at rest. Vzz is the tensor's principal value of largest size. A coupling is the size of eQVzz/h, for the isotope's tabulated quadrupole moment Q (Stone, IAEA, INDC(NDS)-0833, 2021). A site's number counts its element's sites in the structure's order.", "Spin–orbit coupling is left out, which can move the gradients at and beside Tl and Hg. In our tests it moved some heavy elements' by next to nothing, and Bi's in Bi₂Se₃ by over half.", "We haven't compared a gradient at Tl1, Tl2 and Hg with measurement, so the known error doesn't cover it.", "The remaining notes are on the crystal's structure and ground state.", "The gap in r²SCAN+rVV10 is typically 20 to 30% too narrow, by our tests."], "values": {"sites": {"Tl1": {"Vzz_1e21_V_per_m2": -16.8, "asymmetry": 0.43}, "Tl2": {"Vzz_1e21_V_per_m2": -18.0, "asymmetry": 0.27}, "Hg": {"Vzz_1e21_V_per_m2": -71.1, "asymmetry": 0.05, "Vzz_axis": "towards a neighbouring O", "isotope": "201Hg", "quadrupole_coupling_size_MHz": 665, "highest_NQR_line_MHz": 333}, "O1": {"Vzz_1e21_V_per_m2": 11.2, "asymmetry": 0.18, "isotope": "17O", "quadrupole_coupling_size_MHz": 6.91, "highest_NQR_line_MHz": 2.06}, "O2": {"Vzz_1e21_V_per_m2": 11.3, "asymmetry": 0.1, "isotope": "17O", "quadrupole_coupling_size_MHz": 6.99, "highest_NQR_line_MHz": 2.09}}}, "structure": {"cell": {"a": 10.464, "b": 6.043, "c": 6.906, "beta": 104.77}, "sites": [["Tl", "4e", 0.0936, 0.2381, 0.4649], ["Tl", "4e", 0.421, 0.2605, 0.3746], ["Hg", "4e", 0.2404, 0.7452, 0.3335], ["O", "4e", 0.0664, 0.6255, 0.352], ["O", "4e", 0.4148, 0.6372, 0.815]], "relaxed_in": "r²SCAN+rVV10", "starting_structure": "a calculated one from the Alexandria database"}, "ground_state": {"method": "r²SCAN+rVV10", "program": "dft", "energy_above_hull_meV_per_atom": 30, "magnetic_order": "none"}, "notes_on_the_results": {"notes": ["Among the atoms of Hg, Vzz lies along 2 different directions.", "The remaining notes are on the crystal's structure and ground state.", "The crystal lies 30 meV per atom above another structure of this formula, one built by analogy with a form of K₂HgO₂, in space group C2/m."]}, "run_times": {"this_property": ["r²SCAN+rVV10 single point with electric field gradients (20 atoms, 90 k-points): 98 s on 4 vCPUs (Intel Xeon)."]}}